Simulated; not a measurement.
{"formula": "BaGe2Br6", "space_group": "C2/m", "property": "one free layer's structure and bands, and the energy to peel it off the crystal", "method": {"name": "r²SCAN+rVV10, with HSE06 for the gap that is marked so", "program": "dft", "known_error": "In our tests its exfoliation energies lay within the wide scatter of measurements for three crystals and 35% under the one measurement for a fourth, the gaps of 11 monolayers were on average a fifth narrower than tunnelling spectra give on a substrate (which itself narrows them), and the ionisation energies of three dichalcogenides were within 0.15 eV of the usual values on a substrate, so that with the narrow gaps their affinities came out 0.4 to 0.6 eV too large, while wide-gap BN's ionisation energy was 1.5 eV too small. Those tests were all without HSE06."}, "notes": ["Here k is in the reciprocal vectors of the layer's cell.", "The layer's values leave out spin–orbit coupling.", "The layer was relaxed with about 14 Å of vacuum between its images, keeping its symmetry, and wasn't tested for distortions or unstable vibrations. Its cell is converged to about 0.3% by its stress, with any steps made between relaxations in fixed cells.", "The space group and the ground state are the bulk crystal's, as are the sizes of the errors in the later notes, though their warnings about the method hold for the layer too.", "The remaining notes are on the crystal's structure and ground state.", "The gap of a halide in r²SCAN+rVV10 is typically 25 to 35% too narrow, by our tests."], "caution": "Some of these results are doubtful; see the notes after them.", "structure": {"free_layer": {"layer_group_in_its_standard_setting": "c2/m11", "cell": {"a": 5.575, "b": 6.933, "gamma": 113.71}, "columns": ["element", "x", "y", "height_Å"], "atoms": [["Ba", 0.0, 0.0, 0.0], ["Ge", 0.6681, 0.3361, -2.744], ["Ge", 0.332, 0.6639, 2.744], ["Br", 0.8603, 0.7207, -2.797], ["Br", 0.1493, 0.2986, -2.69], ["Br", 0.6475, 0.2949, -0.22], ["Br", 0.3525, 0.7051, 0.22], ["Br", 0.8507, 0.7014, 2.69], ["Br", 0.1396, 0.2793, 2.797]], "relaxed_in": "r²SCAN+rVV10"}, "bulk_crystal": {"cell": {"a": 12.714, "b": 5.544, "c": 10.123, "beta": 122.12}, "sites": [["Ba", "2a", 0, 0, 0], ["Ge", "4i", 0.2018, 0, 0.6749], ["Br", "4i", 0.01, 0, 0.6835], ["Br", "4i", 0.2807, 0, 0.3304], ["Br", "4i", 0.3435, 0, 0.9761]], "relaxed_in": "r²SCAN+rVV10", "starting_structure": "a calculated one from the Alexandria database"}}, "values": {"exfoliation_energy_meV_per_Å2": 14.8, "exfoliation_energy_meV_per_atom": 58, "layer_band_gap_eV": 2.55, "layer_gap_is_direct": null, "layer_least_direct_gap_eV": 2.57, "layer_least_direct_gap_at": "k = (0.5, 0)", "layer_band_gap_hse06_eV": 3.01, "layer_ionisation_energy_eV": 6.18, "layer_electron_affinity_eV": 3.63, "layer_magnetic_order": "none", "layer_thickness_between_outermost_nuclei_Å": 5.59, "layer_strain_when_freed_percent": {"least": -0.1, "greatest": 0.6}, "layer_spacing_in_the_crystal_Å": 8.57, "shortest_contact_between_layers_Å": 3.17}, "ground_state": {"method": "r²SCAN+rVV10", "program": "dft", "energy_above_hull_meV_per_atom": 46, "magnetic_order": "none"}, "notes_on_the_results": {"notes": ["The layer's gap comes out indirect, with its valence top at k = (0.5, 0) and its conduction bottom at a point near k = (0.5, −0.24), but by under 0.1 eV, too little for the method to settle.", "In HSE06, by the DFT code, at the same positions and without spin–orbit coupling, the layer's gap is 3.01 eV, direct or nearly so. The crystal's gap in HSE06 is 2.68 eV.", "The shortest contact between the crystal's layers is Ge–Br, which may be partly a chemical bond, unlike those in the van der Waals crystals of our tests."]}, "run_times": {"this_property": ["r²SCAN+rVV10 single point, 9 runs (9 atoms): from 7 s to 18 s (both of those: 4×4×4 k-mesh) on 4 vCPUs (Intel Xeon), summing to 1.8 min.", "r²SCAN+rVV10 relaxation in a fixed cell, 4 runs (9 atoms, 16 k-points, cell with vacuum): from 7 s (4 steps) to 22 s (7 steps) on 16 vCPUs, summing to 50 s.", "r²SCAN+rVV10 single point with band energies, 2 runs (9 atoms, 16 k-points, cell with vacuum): 16 s (bands at 28 k-points) and 20 s (bands at 51 k-points) on 16 vCPUs (Intel Xeon).", "r²SCAN+rVV10 single point with band energies, 2 runs (9 atoms, 16 k-points, cell with vacuum): 17 s (bands at 10 k-points) and 26 s (bands at 17 k-points) on 4 vCPUs (Intel Xeon).", "HSE06 single point with band energies (9 atoms, 15 k-points, bands at 2 k-points, cell with vacuum): 16 s on 32 vCPUs (Intel Xeon).", "HSE06 single point with band energies (9 atoms, 30 k-points, bands at 2 k-points): 11 s on 16 vCPUs (Intel Xeon).", "Together these used 44 vCPU-minutes."]}}